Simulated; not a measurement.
{"formula": "Sc2Sn", "space_group": "P6_3/mmc", "property": "optical response and colour of a metal", "method": {"name": "r²SCAN", "program": "dft", "known_error": "In our tests on 21 metals, its reflectance near 633 nm missed the measured one by 4 percentage points in the median, but by 19 to 28 in copper, TiN and AuAl₂, and in an earlier test by 38 in VN."}, "notes": ["The spectrum is that of independent particles, without local fields or spin–orbit coupling. The free electrons' damping isn't calculated, but taken as 0.1 eV. The transitions between bands are smeared by 0.1 eV, and their lifetimes, which would smooth peaks and dips, are left out.", "A reflectance is a flat surface's at normal incidence, and the colour is that of its mirror reflection in daylight. They and ε are means over polarisations. The film is free-standing and has that mean ε, and the sunlight is AM1.5G. The sphere is far smaller than the wavelength, and a value for a range is a mean over photon energy.", "These are the figures of the magnetic order that is given, and can change much with that order. The plasma energy and colour can be far off if the moments are false.", "The lowest plasmon is taken as the first energy at which ε₁ rises through zero with an ε₂ under 2, or under 5 if that zero is sharp. The strongest peak of energy loss can lie far higher. Over 8 eV ε₁ often grazes zero, so the plasmon can be many eV wide, and another zero could have counted. Its energy hasn't been tested against measurement.", "The remaining notes are on the crystal's structure and ground state.", "r²SCAN can give a metal moments that are too large, or that the real one lacks, and can choose the wrong order."], "structure": {"cell": {"a": 5.037, "c": 6.188}, "sites": [["Sc", "2a", 0, 0, 0], ["Sc", "2c", "1/3", "2/3", 0.25], ["Sn", "2d", "1/3", "2/3", 0.75]], "relaxed_in": "r²SCAN", "starting_structure": "a calculated one from the Alexandria database"}, "values": {"unscreened_plasma_energy_of_free_electrons_eV": 2.57, "least_unscreened_plasma_energy_over_polarisations_eV": 2.34, "polarisation_of_plasmon_and_onset": "along c", "lowest_plasmon_eV": 14.46, "interband_onset_eV": null, "reflectance_percent": {"450 nm": 46, "550 nm": 51, "633 nm": 47, "650 nm": 47}, "permittivity_at_633_nm": {"ε1": 7.4, "ε2": 18}, "interband_ε2": {"0.5 eV": 26, "0.75 eV": 30, "1 eV": 19, "1.25 eV": 17, "1.5 eV": 18, "2 eV": 18, "3 eV": 12, "5 eV": 8.0}, "colour_CIELAB": {"L*": 76, "a*": -4, "b*": 4, "C*": 6}, "sunlight_absorbed_by_an_opaque_piece_percent": 51, "daylight_through_a_10_nm_film_percent": 24, "width_of_hyperbolic_range_eV": 0.0, "absorption_of_a_small_sphere_in_water_um2_per_um3": {"400 to 700 nm": 15, "700 to 1350 nm": 5.5}, "mean_interband_ε2_from_800_to_2500_nm": 22}, "ground_state": {"method": "r²SCAN", "program": "dft", "energy_above_hull_meV_per_atom": 32, "magnetic_order": "ferromagnetic"}, "notes_on_the_results": {"notes": ["The free electrons' plasma energy is 2.57 eV (2.3 across c and 3.0 along c). The plasmon is given for light polarised along c, where the crystal conducts best. That polarisation's ε₁ first rises through zero at 0.51 eV, but with an ε₂ of 34 that is too damped to count as a plasmon. The lowest zero that is sharp, or has little loss, is the plasmon at 14.46 eV.", "Up to 8 eV, the mean ε₂ of the transitions between bands has local peaks of 33 at 0.7 eV, 20 at 2.2 eV and 9.1 at 6.1 eV. For light polarised along c, the ε₂ of the transitions between bands is already over 1 at 0.3 eV, the lowest energy that is looked at, so no onset is given. A clear window, in which it stays under 1 just above the plasmon, is looked for only where the plasmon lies under 5 eV.", "At 633 nm, depending on the polarisation, it reflects 46% across c and 50% along c, a contrast of 4 points.", "The absorption of a small sphere of it in water has no strong, clear peak between 0.5 and 5 eV, but rises to 61 μm² per μm³ by 5 eV. The sphere's plasmon needs ε₁ near −3.5 and a small ε₂.", "From 4.03 eV to 4.49 eV, ε₁ is negative for one polarisation and positive for another, and that is the widest of several such stretches. But to count as hyperbolic it has to be larger in size than ε₂ in both, and no such range is 0.05 eV wide. Within that stretch it comes nearest at 4.20 eV, where ε is 1.5 + 10i across c and −1.1 + 10i along c."]}, "run_times": {"this_property": ["r²SCAN single point with independent-particle optics (6 atoms, 800 k-points, 98 bands, k·p interpolation between the k-points, spin-polarised): 2.2 min on 4 vCPUs (Intel Xeon)."]}}